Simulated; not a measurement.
{"material": "amorphous Sc₀.₅Si₀.₅O₁.₀₇N₀.₄₆ on 4H-SiC", "family": "amorphous insulators on GaN and silicon carbide", "design": {"channel": "4H-SiC", "host": "Sc", "guest": "Si", "share": 0.5, "nitrogen": 0.3}, "what": "one periodic stack of amorphous Sc₀.₅Si₀.₅O₁.₀₇N₀.₄₆ and 4H-SiC(0001), with two interfaces", "formula": "Sc22C120H24N24O53Si142", "method": "Quenched from the melt with the learned potential PET-MAD, and partly relaxed in r²SCAN with the channel's inner planes held. The barriers use this stack's line-up, HSE06 edges for the channel, and dielectric-dependent PBE0 edges for the vibrating glass. The channel is two mirrored halves, whose backs are capped with hydrogen and face each other across a gap.", "check_against_measurements": {"summary": "Barriers for holes were compared with 18 photoemission values from three groups, mostly of simple oxides on GaN. A change of insulator within one group's values was 0.63 eV off, against 1.03 eV for predicting no change, but among the metal oxides alone it was hardly better than predicting no change. Barriers for electrons failed the same check (1.6 eV off, no better than no change), and oxynitrides, the interface's own dipole and the other properties are unchecked.", "properties": {"barrier for holes": {"bar": "missed, with an error in a change of 0.63 eV, where 0.5 was allowed and predicting no change gives 1.03", "least_change_taken_as_resolved": "0.65 eV"}}, "failed": {"barrier for electrons": "an error in a change of 1.63 eV, against a bar of 0.50 and 1.60 for predicting no change"}}, "known_limit": "Against 12 measured cases on GaN and SiC, ten of this method's conduction edges were within about 0.8 eV, as often high as low. MgO's was about 3 eV too low, and that of an oxide of Al and Ti 1.5 eV too high. So a change in the barrier for electrons between insulators was no better than predicting none.", "caveats": ["By our own rule, a cell is partly crystallised if its cations' strongest Bragg peak is over half a perfect crystal's. Glassy ones have 0.15 to 0.4 of it, and some lie between.", "The hybrid's gaps of these glasses can miss those of real films by about 2 eV either way. Silica's is 9.9 eV against a measured 8.9 (Afanas'ev and Stesmans, 2000), and MgO's barriers on GaN are 2.3 eV for holes and 0.1 for electrons, against a measured 1.2 and 2.8 (Supardan and colleagues, 2019)."], "against_photoemission": "This very pair wasn't compared. In the check's SiO₂ on 4H-SiC, the insulator's conduction edge over the channel's valence edge is 0.13 eV above one group's measured value, and the barrier for holes is 0.88 eV above one group's measured value. Nitrogen moves the valence edge, and this design may miss by another amount.", "quench_ps": 13.8, "partly_crystallised": false, "strongest_bragg_peak_of_the_cations": 0.422, "barriers_ev": {"electrons": 1.375, "holes": 1.104}, "r2scan_gap_at_one_k_point_ev": 2.164, "largest_force_left_ev_angstrom": 0.07, "structure_from_learned_potential": {"lattice_angstrom": [[9.228, 5.328, 0.0], [-9.228, 5.328, 0.0], [0.0, 0.0, 44.597]], "sites_fractional": [["Si", 0.007, 0.5057, 0.6165], ["Si", 0.1666, 0.8322, 0.6157], ["Si", 0.006, 0.0045, 0.6163], ["Si", 0.1696, 0.3356, 0.6125], ["Si", 0.3352, 0.6667, 0.6146], ["Si", 0.3363, 0.167, 0.6114], ["Si", 0.5049, 0.5012, 0.6154], ["Si", 0.6685, 0.8353, 0.6145], ["Si", 0.5012, 0.9992, 0.6152], ["Si", 0.6659, 0.3323, 0.612], ["Si", 0.8315, 0.6701, 0.6155], ["Si", 0.8322, 0.1715, 0.6158], ["C", 0.1691, 0.6682, 0.6001], ["C", 0.3338, 0.9985, 0.6006], ["C", 0.1678, 0.1672, 0.5995], ["C", 0.3376, 0.5013, 0.6005], ["C", 0.5014, 0.8337, 0.6004], ["C", 0.5016, 0.3356, 0.5993], ["C", 0.6671, 0.668, 0.6], ["C", 0.8378, 0.0047, 0.6021], ["C", 0.6669, 0.1664, 0.5993], ["C", 0.8365, 0.5031, 0.6023], ["C", 0.0006, 0.8359, 0.6017], ["C", 0.0013, 0.3364, 0.6016], ["Si", 0.167, 0.6669, 0.5582], ["Si", 0.3334, 0.999, 0.5581], ["Si", 0.166, 0.166, 0.5575], ["Si", 0.3345, 0.5007, 0.558], ["Si", 0.5, 0.8334, 0.5582], ["Si", 0.5002, 0.3341, 0.5573], ["Si", 0.6665, 0.6668, 0.558], ["Si", 0.8343, 0.0009, 0.5588], ["Si", 0.6666, 0.166, 0.5577], ["Si", 0.8347, 0.5011, 0.5587], ["Si", 0.9999, 0.8339, 0.5587], ["Si", 0.9998, 0.3341, 0.5585], ["C", 0.1667, 0.5, 0.544], ["C", 0.3333, 0.8333, 0.544], ["C", 0.1667, 1.0, 0.544], ["C", 0.3333, 0.3333, 0.544], ["C", 0.5, 0.6667, 0.544], ["C", 0.5, 0.1667, 0.544], ["C", 0.6667, 0.5, 0.544], ["C", 0.8333, 0.8333, 0.544], ["C", 0.6667, 1.0, 0.544], ["C", 0.8333, 0.3333, 0.544], ["C", 0.0, 0.6667, 0.544], ["C", 0.0, 0.1667, 0.544], ["Si", 0.1667, 0.5, 0.5016], ["Si", 0.3333, 0.8333, 0.5016], ["Si", 0.1667, 1.0, 0.5016], ["Si", 0.3333, 0.3333, 0.5016], ["Si", 0.5, 0.6667, 0.5016], ["Si", 0.5, 0.1667, 0.5016], ["Si", 0.6667, 0.5, 0.5016], ["Si", 0.8333, 0.8333, 0.5016], ["Si", 0.6667, 1.0, 0.5016], ["Si", 0.8333, 0.3333, 0.5016], ["Si", 0.0, 0.6667, 0.5016], ["Si", 0.0, 0.1667, 0.5016], ["C", 0.1667, 0.6667, 0.4874], ["C", 0.3333, 0.0, 0.4874], ["C", 0.1667, 0.1667, 0.4874], ["C", 0.3333, 0.5, 0.4874], ["C", 0.5, 0.8333, 0.4874], ["C", 0.5, 0.3333, 0.4874], ["C", 0.6667, 0.6667, 0.4874], ["C", 0.8333, 0.0, 0.4874], ["C", 0.6667, 0.1667, 0.4874], ["C", 0.8333, 0.5, 0.4874], ["C", 0.0, 0.8333, 0.4874], ["C", 0.0, 0.3333, 0.4874], ["Si", 0.1667, 0.6667, 0.4451], ["Si", 0.3333, 0.0, 0.4451], ["Si", 0.1667, 0.1667, 0.4451], ["Si", 0.3333, 0.5, 0.4451], ["Si", 0.5, 0.8333, 0.4451], ["Si", 0.5, 0.3333, 0.4451], ["Si", 0.6667, 0.6667, 0.4451], ["Si", 0.8333, 0.0, 0.4451], ["Si", 0.6667, 0.1667, 0.4451], ["Si", 0.8333, 0.5, 0.4451], ["Si", 0.0, 0.8333, 0.4451], ["Si", 0.0, 0.3333, 0.4451], ["C", 1.0, 0.5, 0.4311], ["C", 0.1667, 0.8333, 0.4311], ["C", 0.0, 0.0, 0.4311], ["C", 0.1667, 0.3333, 0.4311], ["C", 0.3333, 0.6667, 0.4311], ["C", 0.3333, 0.1667, 0.4311], ["C", 0.5, 0.5, 0.4311], ["C", 0.6667, 0.8333, 0.4311], ["C", 0.5, 1.0, 0.4311], ["C", 0.6667, 0.3333, 0.4311], ["C", 0.8333, 0.6667, 0.4311], ["C", 0.8333, 0.1667, 0.4311], ["Si", 1.0, 0.5, 0.3887], ["Si", 0.1667, 0.8333, 0.3887], ["Si", 0.0, 0.0, 0.3887], ["Si", 0.1667, 0.3333, 0.3887], ["Si", 0.3333, 0.6667, 0.3887], ["Si", 0.3333, 0.1667, 0.3887], ["Si", 0.5, 0.5, 0.3887], ["Si", 0.6667, 0.8333, 0.3887], ["Si", 0.5, 1.0, 0.3887], ["Si", 0.6667, 0.3333, 0.3887], ["Si", 0.8333, 0.6667, 0.3887], ["Si", 0.8333, 0.1667, 0.3887], ["C", 0.1667, 0.6667, 0.3745], ["C", 0.3333, 0.0, 0.3745], ["C", 0.1667, 0.1667, 0.3745], ["C", 0.3333, 0.5, 0.3745], ["C", 0.5, 0.8333, 0.3745], ["C", 0.5, 0.3333, 0.3745], ["C", 0.6667, 0.6667, 0.3745], ["C", 0.8333, 0.0, 0.3745], ["C", 0.6667, 0.1667, 0.3745], ["C", 0.8333, 0.5, 0.3745], ["C", 0.0, 0.8333, 0.3745], ["C", 0.0, 0.3333, 0.3745], ["H", 0.1667, 0.6667, 0.3505], ["H", 0.3333, 0.0, 0.3505], ["H", 0.1667, 0.1667, 0.3505], ["H", 0.3333, 0.5, 0.3505], ["H", 0.5, 0.8333, 0.3505], ["H", 0.5, 0.3333, 0.3505], ["H", 0.6667, 0.6667, 0.3505], ["H", 0.8333, 0.0, 0.3505], ["H", 0.6667, 0.1667, 0.3505], ["H", 0.8333, 0.5, 0.3505], ["H", 0.0, 0.8333, 0.3505], ["H", 0.0, 0.3333, 0.3505], ["Si", 0.9867, 0.4907, 0.9974], ["Si", 0.1695, 0.8366, 0.999], ["Si", 0.0019, 0.0015, 0.0008], ["Si", 0.1714, 0.3395, 0.001], ["Si", 0.3344, 0.6748, 0.9966], ["Si", 0.3363, 0.1729, 0.9972], ["Si", 0.4996, 0.5023, 0.0011], ["Si", 0.6665, 0.8335, 0.0002], ["Si", 0.5057, 0.0071, 0.9999], ["Si", 0.6623, 0.3378, 0.0015], ["Si", 0.8363, 0.6668, 0.0041], ["Si", 0.8348, 0.1673, 0.9998], ["C", 0.1614, 0.6636, 0.0113], ["C", 0.3356, 0.0046, 0.0128], ["C", 0.1678, 0.1688, 0.013], ["C", 0.335, 0.5085, 0.0141], ["C", 0.5011, 0.8365, 0.0132], ["C", 0.4971, 0.3347, 0.0152], ["C", 0.6676, 0.6686, 0.0149], ["C", 0.8339, 0.0008, 0.014], ["C", 0.6706, 0.1729, 0.0141], ["C", 0.8318, 0.4993, 0.0155], ["C", 0.0042, 0.837, 0.0149], ["C", 0.0011, 0.3344, 0.0131], ["Si", 0.1655, 0.6655, 0.0552], ["Si", 0.3337, 0.0012, 0.0557], ["Si", 0.1671, 0.1668, 0.0561], ["Si", 0.3336, 0.5023, 0.0563], ["Si", 0.4998, 0.8333, 0.056], ["Si", 0.499, 0.333, 0.0568], ["Si", 0.6662, 0.6668, 0.0571], ["Si", 0.8334, 0.0003, 0.0565], ["Si", 0.6673, 0.1677, 0.0565], ["Si", 0.8335, 0.4997, 0.0573], ["Si", 0.0015, 0.8344, 0.057], ["Si", 0.0003, 0.3341, 0.0561], ["C", 0.1667, 0.5, 0.0705], ["C", 0.3333, 0.8333, 0.0705], ["C", 0.1667, 1.0, 0.0705], ["C", 0.3333, 0.3333, 0.0705], ["C", 0.5, 0.6667, 0.0705], ["C", 0.5, 0.1667, 0.0705], ["C", 0.6667, 0.5, 0.0705], ["C", 0.8333, 0.8333, 0.0705], ["C", 0.6667, 1.0, 0.0705], ["C", 0.8333, 0.3333, 0.0705], ["C", 0.0, 0.6667, 0.0705], ["C", 0.0, 0.1667, 0.0705], ["Si", 0.1667, 0.5, 0.1129], ["Si", 0.3333, 0.8333, 0.1129], ["Si", 0.1667, 1.0, 0.1129], ["Si", 0.3333, 0.3333, 0.1129], ["Si", 0.5, 0.6667, 0.1129], ["Si", 0.5, 0.1667, 0.1129], ["Si", 0.6667, 0.5, 0.1129], ["Si", 0.8333, 0.8333, 0.1129], ["Si", 0.6667, 1.0, 0.1129], ["Si", 0.8333, 0.3333, 0.1129], ["Si", 0.0, 0.6667, 0.1129], ["Si", 0.0, 0.1667, 0.1129], ["C", 0.1667, 0.6667, 0.1271], ["C", 0.3333, 0.0, 0.1271], ["C", 0.1667, 0.1667, 0.1271], ["C", 0.3333, 0.5, 0.1271], ["C", 0.5, 0.8333, 0.1271], ["C", 0.5, 0.3333, 0.1271], ["C", 0.6667, 0.6667, 0.1271], ["C", 0.8333, 0.0, 0.1271], ["C", 0.6667, 0.1667, 0.1271], ["C", 0.8333, 0.5, 0.1271], ["C", 0.0, 0.8333, 0.1271], ["C", 0.0, 0.3333, 0.1271], ["Si", 0.1667, 0.6667, 0.1694], ["Si", 0.3333, 0.0, 0.1694], ["Si", 0.1667, 0.1667, 0.1694], ["Si", 0.3333, 0.5, 0.1694], ["Si", 0.5, 0.8333, 0.1694], ["Si", 0.5, 0.3333, 0.1694], ["Si", 0.6667, 0.6667, 0.1694], ["Si", 0.8333, 0.0, 0.1694], ["Si", 0.6667, 0.1667, 0.1694], ["Si", 0.8333, 0.5, 0.1694], ["Si", 0.0, 0.8333, 0.1694], ["Si", 0.0, 0.3333, 0.1694], ["C", 1.0, 0.5, 0.1834], ["C", 0.1667, 0.8333, 0.1834], ["C", 0.0, 0.0, 0.1834], ["C", 0.1667, 0.3333, 0.1834], ["C", 0.3333, 0.6667, 0.1834], ["C", 0.3333, 0.1667, 0.1834], ["C", 0.5, 0.5, 0.1834], ["C", 0.6667, 0.8333, 0.1834], ["C", 0.5, 1.0, 0.1834], ["C", 0.6667, 0.3333, 0.1834], ["C", 0.8333, 0.6667, 0.1834], ["C", 0.8333, 0.1667, 0.1834], ["Si", 1.0, 0.5, 0.2258], ["Si", 0.1667, 0.8333, 0.2258], ["Si", 0.0, 0.0, 0.2258], ["Si", 0.1667, 0.3333, 0.2258], ["Si", 0.3333, 0.6667, 0.2258], ["Si", 0.3333, 0.1667, 0.2258], ["Si", 0.5, 0.5, 0.2258], ["Si", 0.6667, 0.8333, 0.2258], ["Si", 0.5, 1.0, 0.2258], ["Si", 0.6667, 0.3333, 0.2258], ["Si", 0.8333, 0.6667, 0.2258], ["Si", 0.8333, 0.1667, 0.2258], ["C", 0.1667, 0.6667, 0.24], ["C", 0.3333, 0.0, 0.24], ["C", 0.1667, 0.1667, 0.24], ["C", 0.3333, 0.5, 0.24], ["C", 0.5, 0.8333, 0.24], ["C", 0.5, 0.3333, 0.24], ["C", 0.6667, 0.6667, 0.24], ["C", 0.8333, 0.0, 0.24], ["C", 0.6667, 0.1667, 0.24], ["C", 0.8333, 0.5, 0.24], ["C", 0.0, 0.8333, 0.24], ["C", 0.0, 0.3333, 0.24], ["H", 0.1667, 0.6667, 0.264], ["H", 0.3333, 0.0, 0.264], ["H", 0.1667, 0.1667, 0.264], ["H", 0.3333, 0.5, 0.264], ["H", 0.5, 0.8333, 0.264], ["H", 0.5, 0.3333, 0.264], ["H", 0.6667, 0.6667, 0.264], ["H", 0.8333, 0.0, 0.264], ["H", 0.6667, 0.1667, 0.264], ["H", 0.8333, 0.5, 0.264], ["H", 0.0, 0.8333, 0.264], ["H", 0.0, 0.3333, 0.264], ["N", 0.1585, 0.8145, 0.6539], ["Si", 0.6586, 0.6758, 0.6695], ["N", 0.6849, 0.8269, 0.9609], ["O", 0.6615, 0.5571, 0.8635], ["O", 0.708, 0.2713, 0.807], ["O", 0.1228, 0.5649, 0.8593], ["O", 0.9574, 0.682, 0.8683], ["O", 0.731, 0.1572, 0.75], ["N", 0.2842, 0.2716, 0.6967], ["O", 0.4325, 0.2088, 0.8912], ["O", 0.0154, 0.2927, 0.7606], ["N", 0.1487, 0.6603, 0.9133], ["N", 0.8062, 0.9535, 0.764], ["Sc", 0.4362, 0.8638, 0.8689], ["Si", 0.8331, 0.4253, 0.8216], ["Si", 0.709, 0.2056, 0.8772], ["O", 0.778, 0.0662, 0.8162], ["O", 0.2706, 0.2214, 0.7652], ["Sc", 0.4109, 0.3722, 0.794], ["O", 0.5357, 0.0032, 0.7934], ["N", 0.9291, 0.453, 0.9593], ["Si", 0.2571, 0.7858, 0.9381], ["O", 0.3105, 0.8546, 0.7659], ["O", 0.6459, 0.3086, 0.6488], ["Sc", 0.1043, 0.7295, 0.7428], ["Si", 0.9944, 0.4232, 0.7709], ["Sc", 0.3356, 0.4933, 0.6829], ["Si", 0.3631, 0.8816, 0.8019], ["O", 0.8137, 0.6801, 0.6522], ["N", 0.3304, 0.4129, 0.9133], ["O", 0.4587, 0.1237, 0.7465], ["Sc", 0.2055, 0.4995, 0.9292], ["Sc", 0.6513, 0.7754, 0.7383], ["O", 0.309, 0.4914, 0.7872], ["Sc", 0.2494, 0.0248, 0.7632], ["O", 0.4544, 0.7314, 0.7529], ["O", 0.1253, 0.3045, 0.8453], ["Si", 0.3068, 0.5782, 0.7574], ["O", 0.1499, 0.9269, 0.7225], ["Sc", 0.1568, 0.2581, 0.7356], ["N", 0.3467, 0.1996, 0.9589], ["Si", 0.7946, 0.5369, 0.8776], ["O", 0.8413, 0.1654, 0.9629], ["Sc", 0.0007, 0.3432, 0.871], ["O", 0.9795, 0.9655, 0.9631], ["O", 0.1957, 0.352, 0.9641], ["Si", 0.652, 0.1069, 0.8191], ["Sc", 0.5173, 0.9779, 0.7464], ["N", 0.034, 0.0297, 0.6569], ["Si", 0.1953, 0.1884, 0.6653], ["O", 0.5288, 0.6587, 0.6973], ["Sc", 0.6198, 0.6963, 0.842], ["Si", 0.6556, 0.169, 0.6655], ["O", 0.2909, 0.979, 0.8118], ["Si", 0.7912, 0.6165, 0.7196], ["O", 0.7809, 0.7475, 0.701], ["O", 0.2229, 0.702, 0.7029], ["O", 0.4175, 0.5547, 0.8519], ["O", 0.656, 0.4607, 0.7119], ["Sc", 0.4878, 0.1536, 0.9313], ["O", 0.1094, 0.0216, 0.8514], ["O", 0.5937, 0.6011, 0.8009], ["O", 0.7665, 0.6589, 0.7539], ["Si", 0.8116, 0.0716, 0.7378], ["Sc", 0.5005, 0.3172, 0.6821], ["N", 0.6679, 0.9519, 0.7127], ["Sc", 0.501, 0.8341, 0.6786], ["N", 0.8411, 0.6683, 0.9648], ["O", 0.5693, 0.8241, 0.8915], ["N", 0.3247, 0.6606, 0.6534], ["N", 0.8148, 0.1784, 0.6544], ["O", 0.9491, 0.653, 0.7098], ["Sc", 0.6632, 0.2999, 0.7428], ["N", 0.5652, 0.085, 0.8534], ["O", 0.8804, 0.4555, 0.7539], ["Si", 0.8318, 0.8159, 0.957], ["O", 0.0039, 0.3323, 0.9161], ["Sc", 0.0058, 0.8176, 0.8211], ["O", 0.1528, 0.5783, 0.7638], ["N", 0.7659, 0.5162, 0.9132], ["N", 0.5214, 0.5047, 0.6547], ["O", 0.525, 0.0214, 0.9639], ["Si", 0.1484, 0.1719, 0.8336], ["Sc", 0.5548, 0.8767, 0.9334], ["Si", 0.7124, 0.5637, 0.7864], ["O", 0.9832, 0.43, 0.8082], ["O", 0.3888, 0.92, 0.9175], ["O", 0.8273, 0.8496, 0.8205], ["Sc", 0.037, 0.8492, 0.6846], ["O", 0.2756, 0.4771, 0.7281], ["Sc", 0.4338, 0.3965, 0.8763], ["O", 0.9522, 0.1273, 0.7147], ["Si", 0.3456, 0.3528, 0.9472], ["O", 0.83, 0.1607, 0.8698], ["N", 0.8386, 0.5794, 0.8107], ["Si", 0.1141, 0.693, 0.8785], ["Si", 0.1788, 0.6748, 0.6675], ["O", 0.6185, 0.2085, 0.6982], ["O", 0.6585, 0.3612, 0.9647], ["N", 0.3391, 0.7, 0.9573], ["Si", 0.8616, 0.2853, 0.9374], ["O", 0.0395, 0.1001, 0.8039], ["N", 0.7033, 0.2104, 0.9158], ["Si", 0.8628, 0.9935, 0.8001], ["O", 0.1797, 0.8432, 0.962], ["O", 0.4837, 0.4926, 0.9647], ["Sc", 0.3294, 0.0787, 0.855], ["O", 0.1824, 0.3264, 0.6497], ["Si", 0.8018, 0.505, 0.9476], ["Sc", 0.2579, 0.5483, 0.8289], ["O", 0.2324, 0.8532, 0.8664], ["N", 0.804, 0.3905, 0.8605], ["O", 0.3316, 0.1775, 0.6486], ["N", 0.3364, 0.259, 0.833], ["N", 0.6712, 0.8298, 0.6533], ["O", 0.0592, 0.8277, 0.7787], ["N", 0.3782, 0.7688, 0.8254], ["Sc", 0.8391, 0.0255, 0.6766], ["O", 0.598, 0.4007, 0.7741], ["O", 0.0334, 0.5251, 0.6534], ["N", 0.515, 0.0078, 0.6534]]}, "structure_after_r2scan": {"lattice_angstrom": [[9.228, 5.328, 0.0], [-9.228, 5.328, 0.0], [0.0, 0.0, 44.597]], "sites_fractional": [["Si", 0.0053, 0.5018, 0.616], ["Si", 0.1652, 0.8282, 0.6158], ["Si", 0.005, 0.0014, 0.6161], ["Si", 0.1687, 0.3327, 0.6125], ["Si", 0.3336, 0.6634, 0.6145], ["Si", 0.3351, 0.1644, 0.6112], ["Si", 0.5034, 0.4976, 0.6154], ["Si", 0.6669, 0.8319, 0.6146], ["Si", 0.5002, 0.997, 0.6151], ["Si", 0.6649, 0.3297, 0.612], ["Si", 0.8303, 0.6672, 0.6153], ["Si", 0.8315, 0.1687, 0.6157], ["C", 0.1679, 0.6653, 0.5998], ["C", 0.3325, 0.996, 0.6007], ["C", 0.1671, 0.1651, 0.5993], ["C", 0.3363, 0.4984, 0.6005], ["C", 0.5003, 0.8312, 0.6005], ["C", 0.5007, 0.3327, 0.5993], ["C", 0.666, 0.6652, 0.6], ["C", 0.8363, 0.0016, 0.6022], ["C", 0.6665, 0.1647, 0.5992], ["C", 0.8352, 0.5005, 0.6023], ["C", 0.9998, 0.8329, 0.6017], ["C", 0.0007, 0.3334, 0.6014], ["Si", 0.1669, 0.6665, 0.5581], ["Si", 0.3331, 0.9984, 0.5582], ["Si", 0.1659, 0.1657, 0.5574], ["Si", 0.3344, 0.5002, 0.5581], ["Si", 0.4998, 0.8329, 0.5582], ["Si", 0.5001, 0.3337, 0.5574], ["Si", 0.6661, 0.6663, 0.558], ["Si", 0.8341, 0.0004, 0.5588], ["Si", 0.6665, 0.1657, 0.5577], ["Si", 0.8344, 0.5006, 0.5586], ["Si", 0.9998, 0.8334, 0.5587], ["Si", 0.9998, 0.3336, 0.5584], ["C", 0.1667, 0.5, 0.544], ["C", 0.3333, 0.8333, 0.544], ["C", 0.1667, 1.0, 0.544], ["C", 0.3333, 0.3333, 0.544], ["C", 0.5, 0.6667, 0.544], ["C", 0.5, 0.1667, 0.544], ["C", 0.6667, 0.5, 0.544], ["C", 0.8333, 0.8333, 0.544], ["C", 0.6667, 1.0, 0.544], ["C", 0.8333, 0.3333, 0.544], ["C", 0.0, 0.6667, 0.544], ["C", 0.0, 0.1667, 0.544], ["Si", 0.1667, 0.5, 0.5016], ["Si", 0.3333, 0.8333, 0.5016], ["Si", 0.1667, 1.0, 0.5016], ["Si", 0.3333, 0.3333, 0.5016], ["Si", 0.5, 0.6667, 0.5016], ["Si", 0.5, 0.1667, 0.5016], ["Si", 0.6667, 0.5, 0.5016], ["Si", 0.8333, 0.8333, 0.5016], ["Si", 0.6667, 1.0, 0.5016], ["Si", 0.8333, 0.3333, 0.5016], ["Si", 0.0, 0.6667, 0.5016], ["Si", 0.0, 0.1667, 0.5016], ["C", 0.1667, 0.6667, 0.4874], ["C", 0.3333, 0.0, 0.4874], ["C", 0.1667, 0.1667, 0.4874], ["C", 0.3333, 0.5, 0.4874], ["C", 0.5, 0.8333, 0.4874], ["C", 0.5, 0.3333, 0.4874], ["C", 0.6667, 0.6667, 0.4874], ["C", 0.8333, 0.0, 0.4874], ["C", 0.6667, 0.1667, 0.4874], ["C", 0.8333, 0.5, 0.4874], ["C", 0.0, 0.8333, 0.4874], ["C", 0.0, 0.3333, 0.4874], ["Si", 0.1667, 0.6667, 0.4451], ["Si", 0.3333, 0.0, 0.4451], ["Si", 0.1667, 0.1667, 0.4451], ["Si", 0.3333, 0.5, 0.4451], ["Si", 0.5, 0.8333, 0.4451], ["Si", 0.5, 0.3333, 0.4451], ["Si", 0.6667, 0.6667, 0.4451], ["Si", 0.8333, 0.0, 0.4451], ["Si", 0.6667, 0.1667, 0.4451], ["Si", 0.8333, 0.5, 0.4451], ["Si", 0.0, 0.8333, 0.4451], ["Si", 0.0, 0.3333, 0.4451], ["C", 1.0, 0.5, 0.4311], ["C", 0.1667, 0.8333, 0.4311], ["C", 0.0, 0.0, 0.4311], ["C", 0.1667, 0.3333, 0.4311], ["C", 0.3333, 0.6667, 0.4311], ["C", 0.3333, 0.1667, 0.4311], ["C", 0.5, 0.5, 0.4311], ["C", 0.6667, 0.8333, 0.4311], ["C", 0.5, 1.0, 0.4311], ["C", 0.6667, 0.3333, 0.4311], ["C", 0.8333, 0.6667, 0.4311], ["C", 0.8333, 0.1667, 0.4311], ["Si", 1.0, 0.5, 0.3887], ["Si", 0.1667, 0.8333, 0.3887], ["Si", 0.0, 0.0, 0.3887], ["Si", 0.1667, 0.3333, 0.3887], ["Si", 0.3333, 0.6667, 0.3887], ["Si", 0.3333, 0.1667, 0.3887], ["Si", 0.5, 0.5, 0.3887], ["Si", 0.6667, 0.8333, 0.3887], ["Si", 0.5, 1.0, 0.3887], ["Si", 0.6667, 0.3333, 0.3887], ["Si", 0.8333, 0.6667, 0.3887], ["Si", 0.8333, 0.1667, 0.3887], ["C", 0.1667, 0.6667, 0.3745], ["C", 0.3333, 0.0, 0.3745], ["C", 0.1667, 0.1667, 0.3745], ["C", 0.3333, 0.5, 0.3745], ["C", 0.5, 0.8333, 0.3745], ["C", 0.5, 0.3333, 0.3745], ["C", 0.6667, 0.6667, 0.3745], ["C", 0.8333, 0.0, 0.3745], ["C", 0.6667, 0.1667, 0.3745], ["C", 0.8333, 0.5, 0.3745], ["C", 0.0, 0.8333, 0.3745], ["C", 0.0, 0.3333, 0.3745], ["H", 0.1667, 0.6667, 0.3505], ["H", 0.3333, 0.0, 0.3505], ["H", 0.1667, 0.1667, 0.3505], ["H", 0.3333, 0.5, 0.3505], ["H", 0.5, 0.8333, 0.3505], ["H", 0.5, 0.3333, 0.3505], ["H", 0.6667, 0.6667, 0.3505], ["H", 0.8333, 0.0, 0.3505], ["H", 0.6667, 0.1667, 0.3505], ["H", 0.8333, 0.5, 0.3505], ["H", 0.0, 0.8333, 0.3505], ["H", 0.0, 0.3333, 0.3505], ["Si", 0.9851, 0.4882, 0.9975], ["Si", 0.1679, 0.8341, 0.999], ["Si", 0.9987, 0.9983, 0.0006], ["Si", 0.169, 0.3367, 0.0012], ["Si", 0.3323, 0.6721, 0.9967], ["Si", 0.3337, 0.1702, 0.9975], ["Si", 0.4972, 0.4994, 0.0011], ["Si", 0.6649, 0.8316, 1.0], ["Si", 0.5028, 0.0053, 0.0003], ["Si", 0.6603, 0.3347, 0.0018], ["Si", 0.834, 0.6648, 0.0034], ["Si", 0.8328, 0.1647, 0.0003], ["C", 0.1597, 0.6617, 0.0116], ["C", 0.3331, 0.0023, 0.0131], ["C", 0.1651, 0.1662, 0.0131], ["C", 0.3332, 0.5059, 0.0142], ["C", 0.4994, 0.8349, 0.0131], ["C", 0.4956, 0.3326, 0.0153], ["C", 0.6654, 0.6661, 0.0148], ["C", 0.8322, 0.9989, 0.0143], ["C", 0.6688, 0.1706, 0.0144], ["C", 0.8303, 0.4978, 0.0153], ["C", 0.0024, 0.8345, 0.0147], ["C", 0.9994, 0.3323, 0.0134], ["Si", 0.165, 0.6649, 0.0551], ["Si", 0.3333, 0.0009, 0.0558], ["Si", 0.1665, 0.1661, 0.056], ["Si", 0.3333, 0.502, 0.0562], ["Si", 0.4997, 0.833, 0.0559], ["Si", 0.4987, 0.3326, 0.0568], ["Si", 0.6657, 0.6663, 0.0568], ["Si", 0.833, 0.9999, 0.0565], ["Si", 0.667, 0.1674, 0.0565], ["Si", 0.8332, 0.4997, 0.0571], ["Si", 0.0012, 0.8338, 0.0568], ["Si", 0.0002, 0.3338, 0.0562], ["C", 0.1667, 0.5, 0.0705], ["C", 0.3333, 0.8333, 0.0705], ["C", 0.1667, 1.0, 0.0705], ["C", 0.3333, 0.3333, 0.0705], ["C", 0.5, 0.6667, 0.0705], ["C", 0.5, 0.1667, 0.0705], ["C", 0.6667, 0.5, 0.0705], ["C", 0.8333, 0.8333, 0.0705], ["C", 0.6667, 1.0, 0.0705], ["C", 0.8333, 0.3333, 0.0705], ["C", 0.0, 0.6667, 0.0705], ["C", 0.0, 0.1667, 0.0705], ["Si", 0.1667, 0.5, 0.1129], ["Si", 0.3333, 0.8333, 0.1129], ["Si", 0.1667, 1.0, 0.1129], ["Si", 0.3333, 0.3333, 0.1129], ["Si", 0.5, 0.6667, 0.1129], ["Si", 0.5, 0.1667, 0.1129], ["Si", 0.6667, 0.5, 0.1129], ["Si", 0.8333, 0.8333, 0.1129], ["Si", 0.6667, 1.0, 0.1129], ["Si", 0.8333, 0.3333, 0.1129], ["Si", 0.0, 0.6667, 0.1129], ["Si", 0.0, 0.1667, 0.1129], ["C", 0.1667, 0.6667, 0.1271], ["C", 0.3333, 0.0, 0.1271], ["C", 0.1667, 0.1667, 0.1271], ["C", 0.3333, 0.5, 0.1271], ["C", 0.5, 0.8333, 0.1271], ["C", 0.5, 0.3333, 0.1271], ["C", 0.6667, 0.6667, 0.1271], ["C", 0.8333, 0.0, 0.1271], ["C", 0.6667, 0.1667, 0.1271], ["C", 0.8333, 0.5, 0.1271], ["C", 0.0, 0.8333, 0.1271], ["C", 0.0, 0.3333, 0.1271], ["Si", 0.1667, 0.6667, 0.1694], ["Si", 0.3333, 0.0, 0.1694], ["Si", 0.1667, 0.1667, 0.1694], ["Si", 0.3333, 0.5, 0.1694], ["Si", 0.5, 0.8333, 0.1694], ["Si", 0.5, 0.3333, 0.1694], ["Si", 0.6667, 0.6667, 0.1694], ["Si", 0.8333, 0.0, 0.1694], ["Si", 0.6667, 0.1667, 0.1694], ["Si", 0.8333, 0.5, 0.1694], ["Si", 0.0, 0.8333, 0.1694], ["Si", 0.0, 0.3333, 0.1694], ["C", 1.0, 0.5, 0.1834], ["C", 0.1667, 0.8333, 0.1834], ["C", 0.0, 0.0, 0.1834], ["C", 0.1667, 0.3333, 0.1834], ["C", 0.3333, 0.6667, 0.1834], ["C", 0.3333, 0.1667, 0.1834], ["C", 0.5, 0.5, 0.1834], ["C", 0.6667, 0.8333, 0.1834], ["C", 0.5, 1.0, 0.1834], ["C", 0.6667, 0.3333, 0.1834], ["C", 0.8333, 0.6667, 0.1834], ["C", 0.8333, 0.1667, 0.1834], ["Si", 1.0, 0.5, 0.2258], ["Si", 0.1667, 0.8333, 0.2258], ["Si", 0.0, 0.0, 0.2258], ["Si", 0.1667, 0.3333, 0.2258], ["Si", 0.3333, 0.6667, 0.2258], ["Si", 0.3333, 0.1667, 0.2258], ["Si", 0.5, 0.5, 0.2258], ["Si", 0.6667, 0.8333, 0.2258], ["Si", 0.5, 1.0, 0.2258], ["Si", 0.6667, 0.3333, 0.2258], ["Si", 0.8333, 0.6667, 0.2258], ["Si", 0.8333, 0.1667, 0.2258], ["C", 0.1667, 0.6667, 0.24], ["C", 0.3333, 0.0, 0.24], ["C", 0.1667, 0.1667, 0.24], ["C", 0.3333, 0.5, 0.24], ["C", 0.5, 0.8333, 0.24], ["C", 0.5, 0.3333, 0.24], ["C", 0.6667, 0.6667, 0.24], ["C", 0.8333, 0.0, 0.24], ["C", 0.6667, 0.1667, 0.24], ["C", 0.8333, 0.5, 0.24], ["C", 0.0, 0.8333, 0.24], ["C", 0.0, 0.3333, 0.24], ["H", 0.1667, 0.6667, 0.264], ["H", 0.3333, 0.0, 0.264], ["H", 0.1667, 0.1667, 0.264], ["H", 0.3333, 0.5, 0.264], ["H", 0.5, 0.8333, 0.264], ["H", 0.5, 0.3333, 0.264], ["H", 0.6667, 0.6667, 0.264], ["H", 0.8333, 0.0, 0.264], ["H", 0.6667, 0.1667, 0.264], ["H", 0.8333, 0.5, 0.264], ["H", 0.0, 0.8333, 0.264], ["H", 0.0, 0.3333, 0.264], ["N", 0.155, 0.8057, 0.6539], ["Si", 0.6533, 0.6686, 0.6696], ["N", 0.6812, 0.8252, 0.9609], ["O", 0.6545, 0.5372, 0.8634], ["O", 0.7099, 0.2494, 0.8081], ["O", 0.1192, 0.549, 0.8612], ["O", 0.9491, 0.6631, 0.8689], ["O", 0.7243, 0.1419, 0.7512], ["N", 0.2793, 0.2617, 0.6967], ["O", 0.4234, 0.1982, 0.8913], ["O", 0.0094, 0.279, 0.7607], ["N", 0.1473, 0.655, 0.9141], ["N", 0.8012, 0.9387, 0.7638], ["Sc", 0.425, 0.8433, 0.8696], ["Si", 0.8288, 0.4063, 0.8224], ["Si", 0.7021, 0.1866, 0.8775], ["O", 0.7465, 0.0181, 0.8174], ["O", 0.2607, 0.2018, 0.7648], ["Sc", 0.4037, 0.3519, 0.7934], ["O", 0.5171, 0.9925, 0.7946], ["N", 0.9244, 0.4454, 0.9595], ["Si", 0.257, 0.7817, 0.9386], ["O", 0.3007, 0.8389, 0.7656], ["O", 0.6443, 0.3041, 0.6488], ["Sc", 0.0937, 0.7079, 0.7421], ["Si", 0.9905, 0.41, 0.7714], ["Sc", 0.3296, 0.4871, 0.6834], ["Si", 0.3461, 0.8638, 0.802], ["O", 0.812, 0.6778, 0.6521], ["N", 0.323, 0.4043, 0.9133], ["O", 0.4516, 0.1055, 0.7451], ["Sc", 0.2006, 0.4944, 0.9299], ["Sc", 0.6453, 0.7605, 0.7384], ["O", 0.3039, 0.4743, 0.7877], ["Sc", 0.2393, 0.0054, 0.7612], ["O", 0.4506, 0.718, 0.7541], ["O", 0.1256, 0.2928, 0.8467], ["Si", 0.3031, 0.5645, 0.7584], ["O", 0.14, 0.9089, 0.7215], ["Sc", 0.1506, 0.246, 0.7358], ["N", 0.3423, 0.1948, 0.959], ["Si", 0.7871, 0.5176, 0.8779], ["O", 0.8375, 0.1594, 0.9635], ["Sc", 0.9951, 0.3272, 0.8714], ["O", 0.9747, 0.9611, 0.9633], ["O", 0.1919, 0.348, 0.9643], ["Si", 0.6393, 0.0837, 0.8203], ["Sc", 0.5108, 0.961, 0.748], ["N", 0.0309, 0.0235, 0.6565], ["Si", 0.1915, 0.1815, 0.6652], ["O", 0.5224, 0.652, 0.6972], ["Sc", 0.6225, 0.679, 0.8406], ["Si", 0.6563, 0.1655, 0.6652], ["O", 0.2644, 0.9523, 0.812], ["Si", 0.7832, 0.6013, 0.7196], ["O", 0.7718, 0.7331, 0.7014], ["O", 0.213, 0.6832, 0.7028], ["O", 0.419, 0.5499, 0.852], ["O", 0.6453, 0.4475, 0.7122], ["Sc", 0.4825, 0.1502, 0.9316], ["O", 0.1006, 0.0076, 0.8517], ["O", 0.5881, 0.5812, 0.8003], ["O", 0.7592, 0.6409, 0.754], ["Si", 0.8058, 0.0582, 0.7382], ["Sc", 0.4963, 0.3082, 0.6817], ["N", 0.6629, 0.9407, 0.7131], ["Sc", 0.4979, 0.8307, 0.6786], ["N", 0.8355, 0.6632, 0.9638], ["O", 0.5655, 0.8215, 0.893], ["N", 0.3225, 0.6554, 0.6533], ["N", 0.8138, 0.1728, 0.6543], ["O", 0.9393, 0.6369, 0.7088], ["Sc", 0.6576, 0.2831, 0.7422], ["N", 0.5546, 0.0674, 0.8545], ["O", 0.8781, 0.4435, 0.7539], ["Si", 0.827, 0.8122, 0.956], ["O", 0.9975, 0.3241, 0.9163], ["Sc", 0.0087, 0.802, 0.8201], ["O", 0.1491, 0.5646, 0.7645], ["N", 0.7552, 0.4939, 0.9133], ["N", 0.5189, 0.4991, 0.6548], ["O", 0.5179, 0.0211, 0.9644], ["Si", 0.1403, 0.1568, 0.8337], ["Sc", 0.5659, 0.894, 0.9333], ["Si", 0.7082, 0.5439, 0.7864], ["O", 0.9816, 0.4157, 0.8088], ["O", 0.3852, 0.9158, 0.9175], ["O", 0.8278, 0.8284, 0.8191], ["Sc", 0.0273, 0.8353, 0.6837], ["O", 0.2735, 0.4659, 0.7287], ["Sc", 0.424, 0.3848, 0.8764], ["O", 0.9457, 0.1151, 0.715], ["Si", 0.3409, 0.3474, 0.9474], ["O", 0.8236, 0.1443, 0.8687], ["N", 0.8336, 0.5594, 0.8109], ["Si", 0.1068, 0.6782, 0.8792], ["Si", 0.1746, 0.6651, 0.6672], ["O", 0.6214, 0.2037, 0.698], ["O", 0.6554, 0.3545, 0.9649], ["N", 0.3342, 0.694, 0.9578], ["Si", 0.856, 0.2771, 0.9377], ["O", 0.0258, 0.0907, 0.805], ["N", 0.6963, 0.1875, 0.9162], ["Si", 0.8527, 0.9725, 0.8003], ["O", 0.1789, 0.8401, 0.9621], ["O", 0.4793, 0.4868, 0.9647], ["Sc", 0.3196, 0.0628, 0.856], ["O", 0.1804, 0.3209, 0.6497], ["Si", 0.7977, 0.4984, 0.9478], ["Sc", 0.2526, 0.5321, 0.8294], ["O", 0.2221, 0.8379, 0.8666], ["N", 0.798, 0.3727, 0.8612], ["O", 0.3288, 0.1733, 0.6484], ["N", 0.3285, 0.2415, 0.8324], ["N", 0.6672, 0.8233, 0.6535], ["O", 0.0472, 0.806, 0.7769], ["N", 0.3617, 0.7509, 0.8251], ["Sc", 0.8358, 0.0185, 0.6765], ["O", 0.594, 0.3797, 0.7745], ["O", 0.0309, 0.5169, 0.6528], ["N", 0.5149, 0.0044, 0.6533]]}, "definitions": "The barrier for holes is the channel's valence edge less the insulator's, and that for electrons is the insulator's conduction edge less the channel's. By our own rule, the glass's valence edge passes over one filled level for every 20 anions, which in oxides usually puts it 0.2 to 0.7 eV under the highest, and with nitrogen can put it further. Its conduction edge passes over up to as many empty levels that are spread over fewer than ten atoms.", "run_times": ["r²SCAN and HSE06 on the channel's crystal (8 atoms): 8 s on 16 vCPUs (Intel Xeon).", "melt, quench and vibrations of the glass with PET-MAD, 6 runs (116 atoms): 2,148 to 4,333 s each on 4 vCPUs (AMD EPYC).", "r²SCAN relaxation of the glass in the DFT code, 6 runs (116 atoms): 137 to 401 s each on 16 vCPUs (AMD EPYC, Intel Xeon).", "levels of the glass in the DFT code, once with HSE06 and twice with dielectric-dependent PBE0, 6 runs (116 atoms): 233 to 393 s each on 16 vCPUs (AMD EPYC, Intel Xeon).", "melt and quench of the insulator on the channel with PET-MAD, 10 runs (289 atoms): 1,191 to 6,418 s each on 16 vCPUs (AMD EPYC, Intel Xeon).", "r²SCAN relaxation of the stack in the DFT code, 10 runs (385 atoms): 207 to 431 s each on 16 vCPUs (Intel Xeon)."]}